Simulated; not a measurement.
{"formula": "CdIn2Te4", "space_group": "I-4", "property": "the band gap in LAK, TASK, mTASK or HLE17, semilocal stand-ins for a hybrid", "method": {"name": "a meta-GGA made for gaps, starting from the crystal as relaxed in r²SCAN+rVV10", "program": "VASP 6.6.1", "settings": {"functional": "LAK"}, "run_in": "LAK", "in_general": "Each meta-GGA is self-consistent on the ground state's structure and magnetic order, without spin–orbit coupling. In our tests against measured gaps, mean errors for s–p semiconductors and wide-gap insulators were: TASK +0.1 and −0.5 eV, mTASK +0.4 and +0.5, LAK −0.2 and −2.4, HLE17 −0.3 and −1.7, and r²SCAN −0.6 and −2.5. All were low for oxides with empty d shells, and TASK averaged −0.7 in oxides and fluorides. VASP gives the levels, and our own scripts find the band edges. Any check in GPAW calls Libxc through a wrapper of our own for LAK and HLE17, and makes some of its PAW files afresh."}, "values": {"band_gap_in_LAK_in_eV": 1.57, "excess_of_the_least_direct_gap_over_the_band_gap_in_LAK_in_eV": 0}, "structure": {"cell": {"a": 6.292, "c": 12.475}, "sites": [["Cd", "2a", 0, 0, 0], ["In", "2b", 0, 0, 0.5], ["In", "2c", 0, 0.5, 0.25], ["Te", "8g", 0.2236, 0.2721, 0.6376]], "relaxed_in": "r²SCAN+rVV10", "starting_structure": "a measured one from the Crystallography Open Database"}, "notes_on_the_results": {"notes": ["Band gap in LAK, by VASP, on the structure that r²SCAN+rVV10 gave: 1.57 eV, direct, at Γ.", "Band gap in r²SCAN+rVV10 itself, by our DFT code in the ground state: 1.34 eV, direct, at Γ."]}, "run_times": {"this_calculation": ["VASP, LAK ground state and band-edge search (7 atoms, 36 k-points): 1.9 min on 16 vCPUs (AMD EPYC)."]}}